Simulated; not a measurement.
{"formula": "Tl3Mg2PaTe6", "space_group": "C2/m", "property": "orbital make-up of the electronic states", "method": {"name": "r²SCAN+rVV10, with Löwdin's projections of the states", "program": "our DFT code", "known_error": "In our tests on 61 crystals, our DFT code and VASP agreed within 0.05 eV on a centre and 1 point on a share nine times in ten, but another choice of orbitals often changes a share by 10 to 60% of itself, and typically moves a centre by 0.1 eV, or by 0.3 for an early metal's d and 0.7 for a metal's p."}, "notes": ["Our DFT code projects the states on free atoms' orbitals, made orthogonal by Löwdin's method, and our own script averages over energy, so counts and shares are approximate.", "A shell's centre is the mean energy of the middle 80% of its filled states, over all its element's atoms, and its marks are the means around their 10% and 90% points. Its count includes its share of the bonds, so a formally empty shell has one too.", "In reality the 5f states of Pa are much changed by spin–orbit coupling and by correlation, which are left out, so their figures are only a rough guide.", "The shares of the highest filled and the lowest empty state are means over any states that are degenerate with them. Those within 0.3 eV can differ, since a flatter band nearby can outweigh that state.", "The rest of the states lies in shells that aren't named, such as most elements' outer s, or in no orbital, as between the atoms. Most metals' empty p shells aren't projected on, so their neighbours' counts and shares take in part of that weight.", "The d shell of Pa is wide enough to take in part of the neighbours' states, so its weight in the filled states can be too high.", "These states are calculated without spin–orbit coupling, which would split Te 5p and Tl 6p.", "The remaining notes are on the crystal's structure and ground state.", "Few compounds of Pa have been made, so a missing competing phase is likelier than usual.", "Without spin–orbit coupling, a narrow gap in r²SCAN+rVV10 of a compound of Sb, Te, Hg or Tl can be too wide as well as too narrow.", "With spin–orbit coupling a gap in r²SCAN+rVV10 is usually too narrow, so it needn't be nearer the real one than the gap without."], "structure": {"cell": {"a": 7.432, "b": 12.876, "c": 8.484, "beta": 106.94}, "sites": [["Tl", "2a", 0, 0, 0], ["Tl", "4g", 0, 0.335, 0], ["Mg", "4h", 0, 0.1671, 0.5], ["Pa", "2d", 0, 0.5, 0.5], ["Te", "4i", 0.2357, 0, 0.7096], ["Te", "8j", 0.2367, 0.3332, 0.7088]], "relaxed_in": "r²SCAN+rVV10", "starting_structure": "a calculated one from the Alexandria database"}, "values": {"filled_shells": {"Tl 6s": {"electrons_per_atom": 1.9, "centre_eV": -4.91, "lower_mark_eV": -6.2, "upper_mark_eV": -1.1}, "Tl 6p": {"electrons_per_atom": 1.1, "centre_eV": null, "lower_mark_eV": null, "upper_mark_eV": -1.3}, "Pa 6d": {"electrons_per_atom": 2.8, "centre_eV": null, "lower_mark_eV": null, "upper_mark_eV": -1.3}, "Pa 5f": {"electrons_per_atom": 1.7, "centre_eV": -1.18, "lower_mark_eV": -2.8, "upper_mark_eV": -0.5}, "Te 5s": {"electrons_per_atom": 1.7, "centre_eV": -10.67, "lower_mark_eV": -11.5, "upper_mark_eV": -8.7}, "Te 5p": {"electrons_per_atom": 4.6, "centre_eV": -2.15, "lower_mark_eV": -4.2, "upper_mark_eV": -0.9}}, "shares_within_0.3_eV_of_the_valence_band_top_percent": {"Te 5p": 43, "Pa 5f": 35, "Tl 6s": 16, "Pa 6d": 2, "Tl 6p": 1, "Te 5s": 1, "the rest": 1}, "shares_within_0.3_eV_of_the_conduction_band_bottom_percent": {"Pa 5f": 92, "Te 5p": 4, "Tl 6p": 2, "the rest": 2}, "shares_of_the_highest_filled_state_percent": {"Pa 5f": 49, "Te 5p": 34, "Tl 6s": 14, "Te 5s": 1, "the rest": 1}, "shares_of_the_lowest_empty_state_percent": {"Pa 5f": 98, "Tl 6p": 1, "the rest": 1}}, "ground_state": {"method": "r²SCAN+rVV10", "program": "our DFT code", "energy_above_hull_meV_per_atom": 0, "magnetic_order": "none"}, "notes_on_the_results": {"notes": ["Part of Tl 6p lies far down, among the s bands, which pull its lower mark down to −10.8 eV, and can pull its centre too, which comes out at −4.19 eV, so neither is given as a value.", "Part of Pa 6d lies far down, among the s bands, which pull its lower mark down to −10.7 eV, and can pull its centre too, which comes out at −3.65 eV, so neither is given as a value.", "Energies are from the valence-band top, and states are counted down to −12 eV, or −17 for Tl 6s, Tl 6p, Pa 6d, Te 5s and Te 5p. A shell may have gaps between its marks, so its centre is a mean and needn't be a level. Weight in a distant band can pull a mark far out, and the centre too."]}, "run_times": {"this_property": ["Our DFT code, r²SCAN+rVV10 single point with density of states (12 atoms, 100 k-points, 567-point k-mesh for the density of states): 1.7 min on 16 vCPUs (Intel Xeon)."]}}